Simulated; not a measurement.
{"formula": "LaFeO3", "space_group": "Pnma", "property": "core-level binding energy in X-ray photoemission", "of": {"line": "O 1s"}, "method": {"name": "HSE06 without the valence electrons' spin–orbit coupling, with a core electron taken out of one atom in a supercell of 80 atoms, and the valence electrons relaxed (ΔSCF)", "program": "dft", "known_error": "In our tests without moments, this calculation in HSE06 missed 25 measured lines of B to Ti by 0.45 eV on average, mostly on the low side."}, "notes": ["The spins were started in the crystal's antiferromagnetic order, but without its U.", "Counted from the valence band's top, an energy tells as much of that top as of the atom's charge, and a spectrum that is counted from the Fermi level would lie higher.", "The sites of O are numbered as the structure lists them, and a value without a site is the mean over its atoms.", "The energies are the calculation's own, with no measured line to set their scale. In the supercell, the DFT code's search for a lower state of the electrons was off. Satellites, vibrations and surfaces are left out.", "The remaining notes are on the crystal's structure and ground state.", "In our tests on oxides, the gap in r²SCAN with a U missed measured ones by 0.5 eV on average, and was about as often too wide as too narrow.", "r²SCAN+U can choose the wrong magnetic order, or give one to a crystal that really has none."], "structure": {"cell": {"a": 5.588, "b": 7.869, "c": 5.557}, "sites": [["La", "4c", 0.0328, 0.25, 0.4928], ["Fe", "4a", 0, 0, 0], ["O", "4c", 0.4838, 0.25, 0.5769], ["O", "8d", 0.2154, 0.541, 0.716]], "relaxed_in": "r²SCAN+U (U = 2.5 eV on Fe)", "starting_structure": "a measured one from the Crystallography Open Database"}, "values": {"binding_energy_from_the_valence_band_top_eV": 526.75, "binding_energy_from_the_valence_band_top_by_site_eV": {"O1": 526.75, "O2": 526.75}, "counted_from": "the valence band's top"}, "ground_state": {"method": "r²SCAN+U", "program": "dft", "energy_above_hull_meV_per_atom": 0, "magnetic_order": "antiferromagnetic"}, "notes_on_the_results": {"notes": ["The same calculation in plain r²SCAN gives a mean of 528.46 eV. Part of that difference is the core's own, and alike in all of the element's crystals.", "The hole leaves the supercell charged. The DFT code adds 0.31 eV for its periodic images, with the electrons' permittivity of 6.7 to 6.8 that it gives in PBEsol+U."]}, "run_times": {"this_property": ["HSE06 single point (20 atoms, 32 k-points, spin-polarised): 48 s on 16 vCPUs (AMD EPYC).", "PBEsol+U DFPT permittivity and Born charges with their ground state (20 atoms, 72 k-points, further k-points of its own for the field's response, spin-polarised): 93 s on 16 vCPUs (AMD EPYC).", "pydefect, image-charge correction: 2 s on 4 vCPUs (Intel Xeon).", "HSE06 ΔSCF core-level binding energy from a ground state and a core-hole run, 2 runs (80 atoms, 8 k-points, spin-polarised): 92 min to 1.7 h each on 32 vCPUs (AMD EPYC).", "r²SCAN+U single point (20 atoms, 32 k-points, spin-polarised): 14 s on 4 vCPUs (AMD EPYC).", "r²SCAN single point (20 atoms, 32 k-points, spin-polarised): 13 s on 4 vCPUs (AMD EPYC).", "r²SCAN ΔSCF core-level binding energy from a ground state and a core-hole run, 2 runs (80 atoms, 8 k-points, spin-polarised): 4.1 to 4.6 min each on 16 vCPUs (AMD EPYC).", "Together these used 106 vCPU-hours."]}}